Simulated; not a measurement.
{"formula": "MnRhZn2", "space_group": "Fm-3m", "property": "magnetic moments under pressure", "method": {"name": "r²SCAN, from cells of slightly less and more volume with the shape and atoms relaxed, at 0 K", "program": "dft", "known_error": "In our tests of r²SCAN on three strongly magnetic metals, the net moment's fall with pressure was within 12% of the measured one in two of them, but three times too small in YFe₂, and in 29 crystals whose d ln m/d ln V was 1 or more, another meta-GGA found no magnetic order in half, and typically differed by a factor of two in the rest."}, "notes": ["The remaining notes are on the crystal's structure and ground state.", "r²SCAN can give a metal moments that are too large, or that the real one lacks, and can choose the wrong order."], "caution": "The crystal's structure or ground state is in some doubt; see the notes after the results.", "structure": {"cell": {"a": 6.016}, "sites": [["Mn", "4a", 0, 0, 0], ["Rh", "4b", 0.5, 0.5, 0.5], ["Zn", "8c", 0.25, 0.25, 0.25]], "relaxed_in": "r²SCAN", "starting_structure": "a calculated one from the Open Quantum Materials Database"}, "values": {"log_moment_slope_with_log_volume": 0.49, "hydrostatic_bulk_modulus_GPa": 146}, "ground_state": {"method": "r²SCAN", "program": "dft", "energy_above_hull_meV_per_atom": 0, "magnetic_order": "antiferromagnetic"}, "notes_on_the_results": {"notes": ["With 2% less and more volume (steps of 0.02 in ln V), and the shape and atoms relaxed, in the same magnetic order, the pressure changes by +3.05 and −2.77 GPa, which is a bulk modulus of 146 GPa.", "The integral of the spin density's size, which is 1.11 μB per atom, changes by −1.00% when squeezed and by +0.96% when stretched, so d ln m/d ln V is 0.49.", "The remaining notes are on the crystal's structure and ground state.", "In its magnetic order, a distortion strains the crystal by up to 0.3%, which is averaged out in the structure that is given."]}, "run_times": {"this_property": ["r²SCAN relaxation in a fixed cell, 5 runs (8 atoms, 864 k-points, spin-polarised): from 11 s (1 step) to 16 s (2 steps) on 16 vCPUs (AMD EPYC), summing to 65 s."]}}